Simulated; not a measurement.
{"formula": "LaPoBr", "space_group": "Pnma", "property": "orbital make-up of the electronic states", "method": {"name": "r²SCAN+rVV10, with Löwdin's projections of the states", "program": "our DFT code", "known_error": "In our tests on 61 crystals, our DFT code and VASP agreed within 0.05 eV on a centre and 1 point on a share nine times in ten, but another choice of orbitals often changes a share by 10 to 60% of itself, and typically moves a centre by 0.1 eV, or by 0.3 for an early metal's d and 0.7 for a metal's p."}, "notes": ["Our DFT code projects the states on free atoms' orbitals, made orthogonal by Löwdin's method, and our own script averages over energy, so counts and shares are approximate.", "A shell's centre is the mean energy of the middle 80% of its filled states, over all its element's atoms, and its marks are the means around their 10% and 90% points. Its count includes its share of the bonds, so a formally empty shell has one too.", "Energies are from the valence-band top, and states are counted down to −12 eV, or −17 for La 5d, Po 6p and Br 4p. A shell may have gaps between its marks, so its centre is a mean and needn't be a level. Weight in a distant band can pull a mark far out, and the centre too.", "The shares of the highest filled and the lowest empty state are means over any states that are degenerate with them. Those within 0.3 eV can differ, since a flatter band nearby can outweigh that state.", "The rest of the states lies in shells that aren't named, such as most elements' outer s, or in no orbital, as between the atoms. Most metals' empty p shells aren't projected on, so their neighbours' counts and shares take in part of that weight.", "The d shell of La is wide enough to take in part of the neighbours' states, so its weight in the filled states can be too high.", "The f shell of La is empty in the free atom, so its count is mixed in from other states, and its weight in the filled states depends much on the projection.", "r²SCAN puts the empty f levels of La too low, so their share of the lowest empty states can be too high.", "These states are calculated without spin–orbit coupling, which would split Br 4p and Po 6p, and could mix or swap the make-up of the band edges.", "The remaining notes are on the crystal's structure and ground state.", "Nearly all the compounds of Po from which the hull is built are copies of like elements' compounds, so a missing competing phase is likelier than usual.", "The ground state's two gaps alone don't show whether spin–orbit coupling has inverted the bands.", "Without spin–orbit coupling, the gap in r²SCAN+rVV10 of a compound of Pb, Bi or Po can be far wider than the real one, as it is in PbTe and Bi₂Te₃.", "With spin–orbit coupling a gap in r²SCAN+rVV10 is usually too narrow, unless the bands are inverted, so it needn't be nearer the real one than the gap without."], "structure": {"cell": {"a": 8.274, "b": 4.653, "c": 9.813}, "sites": [["La", "4c", 0.2415, 0.25, 0.1352], ["Po", "4c", 0.4617, 0.25, 0.8333], ["Br", "4c", 0.3632, 0.25, 0.44]], "relaxed_in": "r²SCAN+rVV10", "starting_structure": "a guess, made by putting other elements into another crystal's structure, with its cell estimated from like compounds, by learned potentials and a fit to DFT's volumes"}, "values": {"filled_shells": {"La 5d": {"electrons_per_atom": 1.8, "centre_eV": null, "lower_mark_eV": null, "upper_mark_eV": -1.0}, "La 4f": {"electrons_per_atom": 0.2, "centre_eV": -1.72, "lower_mark_eV": -4.3, "upper_mark_eV": -0.6}, "Po 6p": {"electrons_per_atom": 4.5, "centre_eV": -1.64, "lower_mark_eV": -3.4, "upper_mark_eV": -0.6}, "Br 4p": {"electrons_per_atom": 5.3, "centre_eV": -4.32, "lower_mark_eV": -5.2, "upper_mark_eV": -2.5}}, "shares_within_0.3_eV_of_the_valence_band_top_percent": {"Po 6p": 74, "Br 4p": 13, "La 5d": 7, "La 4f": 3, "the rest": 3}, "shares_within_0.3_eV_of_the_conduction_band_bottom_percent": {"La 5d": 76, "La 4f": 13, "Po 6p": 1, "Br 4p": 1, "the rest": 9}, "shares_of_the_highest_filled_state_percent": {"Po 6p": 74, "Br 4p": 17, "La 5d": 6, "the rest": 3}, "shares_of_the_lowest_empty_state_percent": {"La 5d": 82, "La 4f": 8, "the rest": 10}}, "ground_state": {"method": "r²SCAN+rVV10", "program": "our DFT code", "energy_above_hull_meV_per_atom": 0, "magnetic_order": "none"}, "notes_on_the_results": {"notes": ["Part of La 5d lies far down, among the s bands, which pull its lower mark down to −10.1 eV, and can pull its centre too, which comes out at −3.13 eV, so neither is given as a value."]}, "run_times": {"this_property": ["Our DFT code, r²SCAN+rVV10 single point with density of states (12 atoms, 84 k-points, 504-point k-mesh for the density of states): 39 s on 16 vCPUs (Intel Xeon)."]}}